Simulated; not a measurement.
{"formula": "C6H11Cl5OZr", "space_group": "P-1", "property": "Bader charges", "method": {"name": "r²SCAN+rVV10, with Bader's analysis of the density", "program": "our DFT code", "known_error": "In our tests on over 100 crystals, our DFT code's and VASP's mean charges of an element differed by 0.01 e in the median, and by about 0.3 e at most, in perchlorates, where our DFT code's match a calculation with all the electrons."}, "notes": ["Sites are numbered by element in the order of the structure's list, and are given only where an element's atoms differ by 0.05 e or more.", "A Bader charge is not an oxidation state: in a salt it's usually smaller, and in an alloy it also counts how the atoms share the space.", "Our own script averages the atoms' charges, and gives any maximum of the density on a bond between two like atoms of a non-metal or metalloid to those atoms.", "The remaining notes are on the crystal's structure and ground state.", "In a crystal of molecules, the gap in r²SCAN+rVV10 was typically 35 to 45% narrower than by G₀W₀ in our tests."], "values": {"mean_charges_e": {"Zr": 2.47, "H": 0.03, "C": 0.19, "O": -1.26, "Cl": -0.53}, "charges_of_unlike_sites_e": {"H1": 0.0, "H2": 0.01, "H3": 0.03, "H4": 0.02, "H5": 0.02, "H6": 0.02, "H7": 0.01, "H8": 0.01, "H9": 0.03, "H10": 0.09, "H11": 0.09, "C1": 1.1, "C2": -0.03, "C3": -0.02, "C4": 0.01, "C5": 0.09, "C6": -0.02, "Cl1": -0.15, "Cl2": -0.6, "Cl3": -0.67, "Cl4": -0.63, "Cl5": -0.61}, "mean_basin_volumes_Å3": {"Zr": 11.6, "H": 6.9, "C": 8.2, "O": 14.4, "Cl": 32.3}}, "structure": {"cell": {"a": 6.339, "b": 8.765, "c": 12.04, "alpha": 76.66, "beta": 86.94, "gamma": 77.48}, "sites": [["Zr", "2i", 0.1299, 0.3853, 0.1509], ["H", "2i", 0.0854, 0.4059, 0.5859], ["H", "2i", 0.1152, 0.1075, 0.6149], ["H", "2i", 0.2826, 0.404, 0.4773], ["H", "2i", 0.3078, 0.1037, 0.5044], ["H", "2i", 0.2877, 0.9147, 0.3588], ["H", "2i", 0.316, 0.4854, 0.5953], ["H", "2i", 0.309, 0.7046, 0.3807], ["H", "2i", 0.3696, 0.9745, 0.6405], ["H", "2i", 0.3606, 0.7882, 0.4944], ["H", "2i", 0.435, 0.0787, 0.8036], ["H", "2i", 0.4727, 0.2797, 0.7853], ["C", "2i", 0.1542, 0.2593, 0.8059], ["C", "2i", 0.2591, 0.3898, 0.5693], ["C", "2i", 0.2877, 0.0946, 0.5962], ["C", "2i", 0.3728, 0.2041, 0.7631], ["C", "2i", 0.3812, 0.2239, 0.6297], ["C", "2i", 0.3791, 0.7973, 0.4025], ["O", "2i", 0.0802, 0.3986, 0.8093], ["Cl", "2i", 0.0074, 0.8809, 0.1529], ["Cl", "2i", 0.0158, 0.7742, 0.691], ["Cl", "2i", 0.2008, 0.5993, 0.9715], ["Cl", "2i", 0.3386, 0.1793, 0.0673], ["Cl", "2i", 0.4116, 0.4351, 0.2503]], "relaxed_in": "r²SCAN+rVV10", "starting_structure": "a measured one from the Crystallography Open Database"}, "ground_state": {"method": "r²SCAN+rVV10", "program": "our DFT code", "energy_above_hull_meV_per_atom": 69, "magnetic_order": "none"}, "run_times": {"this_property": ["Our DFT code, r²SCAN+rVV10 single point with Bader charges (48 atoms, 72 k-points): 28 s on 16 vCPUs (AMD EPYC)."]}}